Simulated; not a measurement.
{"formula": "Pt2Se3S", "space_group": "P-3m1", "property": "dielectric response", "method": {"name": "r²SCAN perturbation theory for the field, and r²SCAN+rVV10 finite displacements for the vibrations, at 0 K", "program": "dft", "known_error": "In our tests against measurements, in r²SCAN, electronic permittivities were typically 5% off (81 crystals)."}, "notes": ["The values leave out spin–orbit coupling."], "caution": "Some of these results are doubtful; see the notes after them.", "values": {"static_permittivity": null, "electronic_permittivity": null, "ionic_permittivity": null, "refractive_index": null, "principal_refractive_indices": null, "birefringence": null, "reflectance_below_the_gap": null, "electronic_polarisability_Å3_per_formula_unit": null, "static_permittivity_tensor": null, "electronic_permittivity_tensor": null, "born_charges_e": null, "infrared_active_frequencies_cm-1": null, "permittivity_that_each_adds": null, "other_optical_frequencies_cm-1": null, "highest_polar_longitudinal_frequency_cm-1": null}, "structure": {"cell": {"a": 7.353, "c": 5.3}, "sites": [["Pt", "1a", 0, 0, 0], ["Pt", "3e", 0.5, 0, 0], ["Se", "6i", 0.166, 0.834, 0.2529], ["S", "2d", "1/3", "2/3", 0.7886]], "relaxed_in": "r²SCAN+rVV10", "starting_structure": "a calculated one from the Alexandria database"}, "ground_state": {"method": "r²SCAN+rVV10", "program": "dft", "energy_above_hull_meV_per_atom": 4, "magnetic_order": "none"}, "notes_on_the_results": {"notes": ["The numbers that follow are only as calculated, and are too unsure to count as results. In r²SCAN+rVV10 the gap is only 0.07 eV, under our limit of 0.1 eV, below which the response to a field may not be converged.", "Electronic permittivity ε∞, with the ions held: 23.70 in the plane of a and b and 16.34 along c, with a mean of 21.24. Well below the gap and above the vibrations, the mean gives a refractive index of 4.609, and the birefringence is 0.825, with the lower index for a field along c. The least direct gap is only 0.50 eV in r²SCAN+rVV10, whose gaps are usually too narrow, so the electronic permittivity and the figures that grow with it may be too large. In our tests r²SCAN's ε∞ was 7% above measurement in GaAs, but 29% in Cu₂O, whose band edge has d states.", "Born charges in e, as means over directions: Pt1 +1.77 (principal values +0.44, +2.44 and +2.44), Pt2 +2.21 (principal values −0.36, +3.26 and +3.74), Se −1.13 (principal values −1.92, −1.47 and +0.01), S −0.83 (principal values −1.51, −1.51 and +0.53).", "Static permittivity, with the ions free and the cell held: 25.9 in the plane of a and b and 16.5 along c, with a mean of 22.7. Of the 1.50 that the ions add to the mean permittivity, 0.73 comes from the vibration at 220 cm⁻¹ (kinetic energy 57% Se and 43% Pt), 0.29 from that at 206 cm⁻¹ (52% Se and 47% Pt) and 0.24 from that at 323 cm⁻¹ (87% S and 13% Pt). The polar vibrations' mean frequency, weighted by what each adds and taken over inverse squares, is 211 cm⁻¹. That leaves out those under 114 cm⁻¹, which together add only 0.07.", "Optical vibrations at Γ, without the longitudinal shift, run from 94 to 323 cm⁻¹, and number 33. The lowest optical vibration's kinetic energy is 68% Pt and 29% Se, and the highest one's 87% S and 13% Pt. With the field that a long polar wave brings, the highest frequency in any direction is 326 cm⁻¹.", "The remaining notes are on the crystal's structure and ground state.", "In r²SCAN+rVV10, a gap as narrow as this crystal's is often half the real one, or less."]}, "run_times": {"this_property": ["r²SCAN+rVV10 finite-difference Γ-point phonons with their ground state (12 atoms, 175 k-points): 1.7 min on 16 vCPUs (AMD EPYC).", "r²SCAN DFPT permittivity and Born charges with their ground state (12 atoms, 175 k-points, 704-point k-mesh for the density and further k-points of its own for the field's response): 3.6 min on 16 vCPUs (AMD EPYC).", "Together these used 86 vCPU-minutes."]}}